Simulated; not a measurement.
{"formula": "InSe", "space_group": "R3m", "property": "Seebeck coefficient against doping and temperature", "of": {"carriers": "electrons"}, "method": {"name": "Boltzmann equation at a constant relaxation time, on r²SCAN's bands with spin–orbit coupling and without rVV10", "program": "The DFT code and BoltzTraP2 26.3.1", "known_error": "In our tests on 18 doped crystals with gaps under 1 eV in r²SCAN, it missed 76 measured coefficients by 24 μV/K in the median, and nine in ten by under 100. Our checks add no k-points between the lines that a note describes, so a value can occasionally be off by several times what they show, above all where many bands cross near an edge, as in a supercell."}, "notes": ["Each mass is that of one parabolic band with as many electrons and the same conductivity or Seebeck coefficient. Those are of the electrons alone, and count the undoped crystal's own among them.", "The values without an axis are for grains of all orientations side by side.", "While one sign of carrier conducts, the coefficient depends on how the relaxation time changes with energy, and not on its length. The second set of values has scattering in proportion to the density of states, which in doped crystals missed measurements by more, nearly always falling short, and sometimes had the wrong sign.", "Doping only moves the Fermi level in the static crystal's bands, which is crude at 10²¹ per cm³. Phonon drag and polarons are left out, and whether the crystal can be so doped or so heated isn't calculated."], "caution": "Some of these results are doubtful; see the notes after them.", "structure": {"cell": {"a": 4.019, "c": 25.252}, "sites": [["In", "3a", 0, 0, 0], ["In", "3a", 0, 0, 0.1103], ["Se", "3a", 0, 0, 0.2832], ["Se", "3a", 0, 0, 0.4938]], "relaxed_in": "r²SCAN+rVV10", "starting_structure": "a calculated one from the Materials Project"}, "values": {"net_doping_per_cm3": [1e+18, 1e+19, 1e+20, 1e+21], "seebeck_coefficient_microvolt_per_K": {"300 K": [-228, -79, -22, null], "600 K": [-318, -143, -52, null], "900 K": [-371, -194, -94, null]}, "seebeck_coefficient_with_scattering_by_density_of_states_microvolt_per_K": {"300 K": [-180, -44, -3, null], "600 K": [-262, -91, -2, null], "900 K": [-312, -131, -8, null]}, "seebeck_coefficient_by_axis_microvolt_per_K": {"a": {"300 K": [-230, -81, -24, null], "600 K": [-321, -146, -55, null], "900 K": [-379, -199, -100, null]}, "c": {"300 K": [-225, -76, -20, null], "600 K": [-314, -138, -47, null], "900 K": [-359, -188, -83, null]}}, "conductivity_over_relaxation_time_1e18_per_ohm_m_s": {"300 K": [0.22, 2.0, 13, null], "600 K": [0.2, 1.8, 12, null], "900 K": [0.18, 1.7, 12, null]}, "conductivity_over_relaxation_time_by_axis_1e18_per_ohm_m_s": {"a": {"300 K": [0.19, 1.7, 12, null], "600 K": [0.17, 1.6, 12, null], "900 K": [0.16, 1.5, 11, null]}, "c": {"300 K": [0.28, 2.4, 14, null], "600 K": [0.25, 2.3, 14, null], "900 K": [0.23, 2.0, 13, null]}}, "undoped_seebeck_coefficient_microvolt_per_K": {"600 K": -296, "900 K": -208}, "undoped_seebeck_coefficient_with_scattering_by_density_of_states_microvolt_per_K": {"600 K": -672, "900 K": -457}, "undoped_seebeck_coefficient_by_axis_microvolt_per_K": {"a": {"600 K": -611, "900 K": -419}, "c": {"600 K": -20, "900 K": -9}}, "undoped_conductivity_over_relaxation_time_1e18_per_ohm_m_s": {"600 K": 0.0012, "900 K": 0.029}, "undoped_conductivity_over_relaxation_time_by_axis_1e18_per_ohm_m_s": {"a": {"600 K": 0.00082, "900 K": 0.021}, "c": {"600 K": 0.0019, "900 K": 0.044}}, "undoped_carriers_of_each_sign_per_cm3": {"600 K": 4200000000000000.0, "900 K": 1.2e+17}, "fermi_level_above_the_conduction_band_bottom_eV": {"300 K": [0.01, 0.12, 0.47, null], "600 K": [-0.06, 0.1, 0.45, null], "900 K": [-0.14, 0.07, 0.42, null]}, "conductivity_mass_in_electron_masses": {"300 K": [0.13, 0.14, 0.22, null], "600 K": [0.14, 0.15, 0.23, null], "900 K": [0.16, 0.17, 0.24, null]}, "seebeck_mass_in_electron_masses": {"300 K": [0.12, 0.13, 0.16, null], "600 K": [0.13, 0.13, 0.19, null], "900 K": [0.14, 0.14, 0.24, null]}, "highest_power_factor_over_relaxation_time_1e10_W_per_m_K2_s": {"300 K": 1.4, "600 K": 4.1, "900 K": 15}, "doping_at_that_power_factor_per_cm3": {"300 K": 4e+18, "600 K": 1e+20, "900 K": 2e+20}, "seebeck_coefficient_at_that_power_factor_microvolt_per_K": {"300 K": -133, "600 K": -54, "900 K": -97}, "with_a_coefficient_of_at_least_100_microvolt_per_K": {"highest_power_factor_over_relaxation_time_1e10_W_per_m_K2_s": {"600 K": 3.7, "900 K": 8.1}, "doping_at_that_power_factor_per_cm3": {"600 K": 1e+19, "900 K": 6e+19}, "seebeck_coefficient_at_that_power_factor_microvolt_per_K": {"600 K": -135, "900 K": -100}}, "gap_of_these_bands_eV": 0.81}, "ground_state": {"method": "r²SCAN+rVV10", "program": "dft", "energy_above_hull_meV_per_atom": 0, "magnetic_order": "none"}, "notes_on_the_results": {"notes": ["The bands have a gap of 0.81 eV, against a gap of 0.84 eV without spin–orbit coupling.", "Within 0.3 eV of their bottom, the conduction bands have minima at the zone-boundary point k = (0, 0, 1.5) (one valley). Here k is in the reciprocal axes of the conventional cell. Valleys with a barrier of under 15 meV between them count as one. Where two bands cross, the interpolation can make the crossing look like a valley.", "The sums count the calculated bands' states within 1.2 eV of the band edges, with BoltzTraP2's limit on the Fermi function's argument (fd._FD_XMAX) set to 60. For the second set, our script finds the mean squared velocity at each energy in bins of 0.005 meV, on up to eight randomly shifted k-meshes.", "BoltzTraP2 interpolated the bands from 628 k-points that symmetry leaves distinct, and misses further points near the edges by about 1 meV. The crystal's lattice planes lie up to 8.4 Å apart, so each k-point near a band edge was put on a line of 16 across the zone, at right angles to those planes. As a check, the sums were repeated with lines of half as many, and with a Fourier series that is smoother from one line to the next, each time with other random shifts. That changes the given tables of Seebeck coefficients and conductivities by 2% or less, with a coefficient's size taken as at least 86 μV/K and at most 500.", "The undoped values hang on the gap, and the coefficient above all on the assumption that electrons and holes have the same relaxation time. At 600 K they hold only for a perfect crystal, since a real one's defects can outnumber so few carriers. At 300 K so few carriers cross the gap that they aren't given.", "A null Seebeck coefficient at one doping is where the Fermi level would lie over 0.5 eV beyond the gap, which wasn't calculated.", "The highest power factor is sought among the dopings of 10¹⁷ to 10²¹ per cm³ that give the coefficient the carriers' own sign, and leave the Fermi level within 0.5 eV of the gap. At 600 and 900 K it is still rising at one of those limits. At 600 and 900 K its coefficient is under 100 μV/K in size, so the carriers' own conduction of heat would leave a poor thermoelectric.", "The remaining notes are on the crystal's structure and ground state.", "At its size, the gap in r²SCAN+rVV10 is typically 20 to 40% too narrow, by our tests, and can be under half the real one."]}, "run_times": {"this_property": ["r²SCAN single point, 2 runs (4 atoms): 4 s (100 k-points) and 7 s (392 k-points) on 4 vCPUs (AMD EPYC).", "r²SCAN single point with band energies, 2 runs (4 atoms, 242 k-points): 9 s (bands at 16 k-points) and 15 s (bands at 150 k-points) on 4 vCPUs (AMD EPYC).", "r²SCAN+SOC single point with band energies, 7 runs (4 atoms, 196 k-points): from 26 s (bands at 3 k-points) to 3.2 min (bands at 174 k-points) on 4 vCPUs, summing to 11 min.", "BoltzTraP2, band interpolation and Boltzmann transport, 3 runs (4 atoms, 6 bands): from 18 s to 53 s (both of those: 628 irreducible k-points) on 4 vCPUs (AMD EPYC), summing to 1.8 min.", "BoltzTraP2, band interpolation and search for valleys (4 atoms, 6 bands, 112 irreducible k-points): 20 s on 4 vCPUs (Intel Xeon).", "Together these used 57 vCPU-minutes."]}}